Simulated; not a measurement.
{"formula": "Zr6AuSn", "space_group": "Pm-3", "property": "relaxed structure and formation energy", "method": {"name": "r²SCAN", "program": "our DFT code", "known_error": "On alloys and other crystals with few anions or none in our tests, it missed measured formation enthalpies by 0.05 eV per atom and volumes by 1.5% on average. Its competing phases and elements may have used any of our builds. Put on one zero, their energies agreed within 0.13 meV per atom in nine of ten, but about one magnetic run in fifty ended in another state."}, "notes": ["A learned potential took the relaxation's first steps, and DFT finished it. No distortion of lower symmetry was looked for, except any that an order of spins or orbitals brings, so the crystal may be unstable against one.", "The values with spin–orbit coupling rest on a further run, with no atom moved. All the others leave it out. In our tests on six compounds, our DFT code and VASP differed by 0.01 eV per atom on average in the coupling's effect on the formation energy.", "The hull is built from a list of measured and predicted phases of these elements, in the same method. Most of those were relaxed by a learned potential and then loosely by DFT, which in a few left the potential's cell as it was.", "In our tests the cohesive energies of 22 transition metals missed by 0.4 eV per atom on average, and a compound carries its elements' errors in proportion.", "The states at the Fermi level are averaged over about 0.1 eV.", "The formation energy is relative to ω-Zr (lower in r²SCAN than its usual form), fcc Au and grey Sn.", "Our list of phases has no other structure of this formula, so none was compared.", "r²SCAN puts grey tin, the reference for Sn, about 0.1 eV per atom too far below white tin, the metal (against the real difference in Mehl et al., arXiv:2010.07168). So a metal's formation energy can be about 0.1 eV too high for each Sn atom, as our fit to measured intermetallics also finds, with a wide scatter. That changes its energy above the hull only where elemental Sn is a competing phase."], "structure": {"cell": {"a": 5.564}, "sites": [["Zr", "6f", 0.2445, 0, 0.5], ["Au", "1a", 0, 0, 0], ["Sn", "1b", 0.5, 0.5, 0.5]], "relaxed_in": "r²SCAN", "before_relaxation": {"source": "a calculated one from the Alexandria database", "space_group": "Pm-3", "cell": {"a": 5.576}, "sites": [["Zr", "6f", 0.2458, 0, 0.5], ["Au", "1a", 0, 0, 0], ["Sn", "1b", 0.5, 0.5, 0.5]]}}, "values": {"formation_energy_eV_per_atom": -0.405, "energy_above_hull_meV_per_atom": 0, "cohesive_energy_eV_per_atom": 5.51, "band_gap_eV": 0.0, "states_at_fermi_level_per_eV_per_atom": 0.43, "unenhanced_sommerfeld_coefficient_mJ_per_K2_per_mol_of_atoms": 1.0, "density_g_per_cm3": 8.32, "volume_Å3_per_atom": 21.53, "magnetic_order": "none", "formation_energy_with_spin_orbit_eV_per_atom": -0.42, "band_gap_with_spin_orbit_eV": 0.0, "states_at_fermi_level_with_spin_orbit_per_eV_per_atom": 0.42, "dimensions_of_bonding": 3, "is_polar": false, "nearest_neighbours_Å": {"Zr–Zr": 2.72, "Zr–Au": 3.1, "Zr–Sn": 3.12}, "neighbours": {"Zr": "10 Zr (1 at 2.72, 1 at 2.84 and 8 at 3.41 Å), 2 Au at 3.10 Å and 2 Sn at 3.12 Å", "Au": "12 Zr at 3.10 Å [icosahedron]", "Sn": "12 Zr at 3.12 Å [icosahedron]"}, "lowest_mixture_of_other_formulas": [{"formula": "Zr3Au", "space_group": "Pm-3n", "share_of_atoms": 0.5, "formation_energy_eV_per_atom": -0.375, "structure_is_from": "the Materials Project"}, {"formula": "Zr5Sn3", "space_group": "P6_3/mcm", "share_of_atoms": 0.333, "formation_energy_eV_per_atom": -0.633, "structure_is_from": "the Materials Project"}, {"formula": "Zr", "share_of_atoms": 0.167}], "energy_above_that_mixture_meV_per_atom": -6}, "notes_on_the_results": {"notes": ["The relaxed crystal is itself among the listed phases, one from Alexandria.", "No lower state came from starting with parallel spins."]}, "run_times": {"relaxation_and_ground_state": ["The learned potential PET-MAD, first guess at the structure, which DFT may not use (8 atoms): 8 s on 4 vCPUs (AMD EPYC).", "Our DFT code, r²SCAN single point, 5 runs (8 atoms): from 7 s (250 k-points, light settings) to 11 s (250 k-points, spin-polarised, light settings) on 4 vCPUs (AMD EPYC), summing to 47 s.", "Our DFT code, r²SCAN relaxation (8 atoms, 250 k-points, 5 steps): 13 s on 4 vCPUs (AMD EPYC).", "Our DFT code, r²SCAN single point with band energies (8 atoms, 250 k-points, bands at 98 k-points): 13 s on 4 vCPUs (AMD EPYC).", "Our DFT code, r²SCAN single point with density of states (8 atoms, 108 k-points, 864-point k-mesh for the density of states): 9 s on 4 vCPUs (AMD EPYC).", "Our DFT code, r²SCAN+SOC single point with density of states (8 atoms, 108 k-points, 864-point k-mesh for the density of states): 13 s on 16 vCPUs (AMD EPYC).", "Together these used 9.5 vCPU-minutes."]}}